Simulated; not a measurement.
{"formula": "C11H10N2O3", "space_group": "P2_1/m", "property": "Bader charges", "method": {"name": "r²SCAN+rVV10, with Bader's analysis of the density", "program": "our DFT code", "known_error": "In our tests on over 100 crystals, our DFT code's and VASP's mean charges of an element differed by 0.01 e in the median, and by about 0.3 e at most, in perchlorates, where our DFT code's match a calculation with all the electrons."}, "notes": ["Sites are numbered by element in the order of the structure's list, and are given only where an element's atoms differ by 0.05 e or more.", "A Bader charge is not an oxidation state: in a salt it's usually smaller, and in an alloy it also counts how the atoms share the space.", "Our own script averages the atoms' charges, and gives any maximum of the density on a bond between two like atoms of a non-metal or metalloid to those atoms."], "caution": "The crystal's structure or ground state is in some doubt; see the notes after the results.", "values": {"mean_charges_e": {"C": 0.49, "H": 0.1, "O": -1.24, "N": -1.35}, "charges_of_unlike_sites_e": {"C1": 0.32, "C2": 0.56, "C3": 1.01, "C4": 0.3, "C5": 1.02, "C6": 0.39, "C7": 0.03, "H1": 0.08, "H2": 0.09, "H3": 0.05, "H4": 0.16, "H5": 0.14, "N1": -1.43, "N2": -1.26}, "mean_basin_volumes_Å3": {"C": 8.8, "H": 5.8, "O": 18.9, "N": 10.9}}, "structure": {"cell": {"a": 3.943, "b": 12.031, "c": 10.197, "beta": 93}, "sites": [["C", "2e", 0.0471, 0.25, 0.3924], ["C", "2e", 0.6762, 0.25, 0.7345], ["C", "2e", 0.73, 0.25, 0.2252], ["C", "4f", 0.0355, 0.6453, 0.0893], ["C", "4f", 0.1008, 0.6615, 0.6862], ["C", "4f", 0.362, 0.1515, 0.5612], ["C", "4f", 0.4339, 0.6492, 0.3274], ["H", "4f", 0.077, 0.0884, 0.8418], ["H", "4f", 0.1471, 0.163, 0.9915], ["H", "4f", 0.2575, 0.6055, 0.0495], ["H", "4f", 0.2649, 0.0773, 0.5125], ["H", "4f", 0.3628, 0.5688, 0.2879], ["O", "2e", 0.5399, 0.25, 0.128], ["O", "4f", 0.0983, 0.5595, 0.6834], ["N", "2e", 0.2584, 0.25, 0.5047], ["N", "2e", 0.8694, 0.25, 0.8461]], "relaxed_in": "r²SCAN+rVV10", "starting_structure": "a measured one from the Crystallography Open Database"}, "ground_state": {"method": "r²SCAN+rVV10", "program": "our DFT code", "energy_above_hull_meV_per_atom": 284, "magnetic_order": "none"}, "notes_on_the_results": {"notes": ["The basins leave out 4% of the cell, where the density is under 0.001 electrons per bohr³.", "The remaining notes are on the crystal's structure and ground state.", "Its volume ends 7% smaller than in the measured structure from which it began. The calculation leaves out thermal and zero-point expansion.", "In our tests on crystals of molecules, so narrow a gap in r²SCAN+rVV10 was typically 25 to 40% narrower than HSE06's, which may itself be too narrow."]}, "run_times": {"this_property": ["Our DFT code, r²SCAN+rVV10 single point with Bader charges (52 atoms, 80 k-points): 26 s on 16 vCPUs (AMD EPYC)."]}}